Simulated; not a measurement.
{"material": "amorphous Sn₆₅In₂₁Zn₁₄ oxide", "family": "amorphous oxide semiconductors", "design": {"base": "Sn", "second": "Zn", "second_percent": 14, "third": "In", "third_percent": 21, "fourth": null, "fourth_percent": 0}, "nominal_atomic_percent": {"In": 7.62, "O": 63.7, "Sn": 23.59, "Zn": 5.08}, "method": "The learned potential PET-MAD-S 1.6 cooled 6 melts of about 101 atoms (starting temperature 3300 to 3800 K) at 73 to 84 K/ps, with its pressure corrected to DFT's, to 45% of their starting temperature, and then to 300 K in a few ps. r²SCAN+rVV10 then relaxed each glass's atoms and volume at 0 K. Springs kept the hot anions from pairing. So fast a quench leaves more disorder than a real glass has, and the composition may really crystallise or unmix. VASP then calculated the cells in r²SCAN+rVV10 at one k-point, without spin. A cell counts as relaxed if no force is over 0.15 eV/Å. A learned potential proposes how the ions follow a strain or a field, and directions in which it slides are pinned. That can leave one cell's modulus a fifth too high. The moduli are Voigt's averages, an upper bound. Neighbours are counted within 1.32 times the cation's usual distance to its three nearest anions, and their means are over the cations. The mean bond length averages each kind of bond's median. The formation energy is from the elements' crystals and molecules, whose runs had their own cutoff and k-meshes, with no correction. The electrons' responses are plain r²SCAN's. ε∞ is from our DFT code, by perturbation theory on a 3×3×3 mesh, with the cells as VASP had relaxed them. The ions' part of κ is VASP's, with Born charges from a finite field at one k-point. The spectrum is VASP's, of independent electrons on a 3×3×3 mesh, with the empty bands raised by HSE06's shift. Tauc's line is fitted where α is 30,000 to 200,000 per cm, and no gap is given where it ends well below the cells' lowest transitions. The index is at 633 nm, from our DFT code's ε∞, with that spectrum's dispersion.", "check_against_measurements": {"summary": "Against measurements on dense films and bulk glasses of oxides and oxynitrides, this method's mean error, and its root-mean-square error in a change, were: density 1% low and 5% (45 cases); Young's modulus 18% low and 21% (29 cases); index 1% high and 3% (34 cases); dielectric constant κ 3% low and 37% (76 cases); Tauc gap 13% low and 23% (31 cases, and 1 with no value). Over amorphous materials of all sorts, they were 1% high and 2% for 50 bond lengths, and 1% high and 13% for 53 coordination numbers. No formation energy or thermal conductivity was compared. Those cases had ε∞ from VASP's finite field at one k-point, so the index and κ with our DFT code's ε∞ haven't been compared with measurements.", "properties": {"density": {"bar": "met", "least_change_taken_as_resolved": "12%"}, "Young's modulus": {"bar": "missed, with an error in a change of 21% (23% among films), against a bar of 11% and 64% for predicting no change", "least_change_taken_as_resolved": "26%"}, "refractive index": {"bar": "missed, with an error in a change of 4.1% among films, against a bar of 3.5% and 19% for predicting no change", "least_change_taken_as_resolved": "7%"}, "dielectric constant κ": {"bar": "missed, with an error in a change of 37% (45% among films), against a bar of 15% and 90% for predicting no change", "least_change_taken_as_resolved": "57%"}, "mean bond length": {"bar": "missed, with an error in a change of 2.7% among films, against a bar of 2% and 22% for predicting no change", "least_change_taken_as_resolved": "4%"}, "mean coordination number": {"bar": "missed, with an error in a change of 13% (15% among films), against a bar of 10% and 69% for predicting no change", "least_change_taken_as_resolved": "17%"}}}, "density_g_per_cm3": {"mean": 6.504, "standard_error": 0.043, "cells": 6}, "youngs_modulus_gpa": {"mean": 120.21, "standard_error": 7.17, "cells": 6}, "refractive_index": {"mean": 2.14, "standard_error": 0.009, "cells": 4}, "static_dielectric_constant": {"mean": 14.666, "standard_error": 0.901, "cells": 4}, "mean_coordination": {"mean": 5.609, "standard_error": 0.012, "cells": 6}, "mean_bond_length_angstrom": {"mean": 2.076, "standard_error": 0.002, "cells": 6}, "formation_energy_ev_per_atom": {"mean": -1.737, "standard_error": 0.006, "cells": 6}, "reuss_lower_bound_on_youngs_modulus_gpa": 112.506, "neighbours": {"In": {"O": {"number": 5.739, "median_distance_angstrom": 2.16}}, "O": {"In": {"number": 0.684, "median_distance_angstrom": 2.16}, "Sn": {"number": 2.153, "median_distance_angstrom": 2.064}, "Zn": {"number": 0.36, "median_distance_angstrom": 1.989}}, "Sn": {"O": {"number": 5.811, "median_distance_angstrom": 2.064}}, "Zn": {"O": {"number": 4.484, "median_distance_angstrom": 1.989}}}, "notes_on_the_results": {"remarks": ["HSE06's highest filled and lowest empty levels at Γ, which may be a defect's, lie 2.19, 2.29, 2.18, 2.19 eV apart in the cells. It puts the six levels on each side of the gap 1.14 eV further apart, on average, than r²SCAN does.", "No Tauc gap is given, since the fitted line ends below the cells' lowest transitions.", "The cells' own indices are 2.158, 2.138, 2.147, 2.116, and those cells' mean density is 6.521 g/cm³."]}, "run_times": ["r²SCAN response to a field in our DFT code, 4 runs (102 atoms): 29 to 33 s each on one H100."]}